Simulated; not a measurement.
{"formula": "CuMgF5", "space_group": "Immm", "property": "band gap", "method": {"name": "HSE06, without phonons or spin–orbit coupling", "program": "dft", "known_error": "In our tests on 44 magnetic insulators of 3d metals, HSE06 missed the measured gap, mostly an edge of absorption, by 0.7 eV on average, and was usually too wide."}, "notes": ["Whether the gap is direct is judged in the zone of the magnetic cell, which is twice as large as the crystal's primitive cell and folds its bands.", "Excitations within a partly filled d shell can absorb light far below this gap.", "The remaining notes are on the crystal's structure and ground state.", "r²SCAN can choose the wrong magnetic order, or give one to a crystal that really has none."], "structure": {"cell": {"a": 3.64, "b": 6.168, "c": 7.499}, "sites": [["Cu", "2a", 0, 0, 0], ["Mg", "2c", 0.5, 0.5, 0], ["F", "2b", 0, 0.5, 0.5], ["F", "4g", 0, 0.307, 0], ["F", "4i", 0, 0, 0.2479]], "relaxed_in": "r²SCAN", "starting_structure": "a calculated one from the Alexandria database"}, "values": {"band_gap_eV": 3.94, "gap_type": "indirect", "least_direct_gap_eV": 3.98}, "ground_state": {"method": "r²SCAN", "program": "dft", "energy_above_hull_meV_per_atom": 80, "band_gap_eV": 1.98, "magnetic_order": "antiferromagnetic"}, "notes_on_the_results": {"notes": ["The remaining notes are on the crystal's structure and ground state.", "Another structure of this formula, one from the Materials Project in space group C2/c, lies 21 meV per atom below the crystal."]}, "run_times": {"this_property": ["HSE06 single point with band energies (14 atoms, 45 k-points, bands at 7 k-points, spin-polarised): 17 s on 16 vCPUs (AMD EPYC)."]}}